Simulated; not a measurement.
{"formula": "Na2TlInCl6", "space_group": "R3", "property": "effective masses", "method": {"name": "r²SCAN+rVV10 without spin–orbit coupling or phonons, as the bare bands' conductivity masses, averaged over each edge's carriers at 300 K", "program": "The DFT code and BoltzTraP2 26.3.1", "known_error": "We have no test on bands as narrow as its holes', whose masses depend strongly on the functional, and whose real carriers often hop as small polarons, while in our tests the electrons' masses of 12 semiconductors were 8% off HSE06's."}, "notes": ["A carrier's mass is the harmonic mean over directions.", "The distance to the next band is the least at one k-point, among the states within 0.1 eV of the edge.", "Spin–orbit coupling on its heavy atoms can change the masses markedly.", "Coordinates of k are in the reciprocal axes of the conventional cell.", "The remaining notes are on the crystal's structure and ground state.", "Without spin–orbit coupling, the gap in r²SCAN+rVV10 of a halide of Tl or Pb is typically about 10% too narrow."], "structure": {"cell": {"a": 6.964, "c": 19.107}, "sites": [["Na", "3a", 0, 0, 0], ["Na", "3a", 0, 0, 0.4795], ["Tl", "3a", 0, 0, 0.1954], ["In", "3a", 0, 0, 0.6717], ["Cl", "9b", -0.0008, 0.3052, 0.7428], ["Cl", "9b", 0.0243, 0.6095, 0.2544]], "relaxed_in": "r²SCAN+rVV10", "starting_structure": "a calculated one from the Alexandria database"}, "values": {"electron_mass_mₑ": 2.7, "electron_masses_by_direction_mₑ": {"in the ab plane": 2.9, "along c": 2.3}, "electron_density_of_states_mass_mₑ": 5.8, "effective_density_of_conduction_states_at_300_K_per_cm3": 3.5e+20, "conduction_bottom_at": "zone-boundary point k = (0.5, 0, 0.5)", "distance_to_the_next_conduction_band_eV": 1.41, "hole_mass_mₑ": 4.3, "hole_masses_by_direction_mₑ": {"in the ab plane": 4.9, "along c": 3.5}, "hole_density_of_states_mass_mₑ": 9.6, "effective_density_of_valence_states_at_300_K_per_cm3": 7.4e+20, "valence_top_at": "near k = (0.29, −0.25, 1.31)", "distance_to_the_next_valence_band_eV": 0.78}, "ground_state": {"method": "r²SCAN+rVV10", "program": "dft", "energy_above_hull_meV_per_atom": 33, "magnetic_order": "none"}, "run_times": {"this_property": ["r²SCAN+rVV10 single point with band energies, 2 runs (10 atoms, 50 k-points): 9 s (bands at 1 k-point) and 17 s (bands at 40 k-points) on 4 vCPUs (Intel Xeon).", "r²SCAN+rVV10 single point with band energies, 4 runs (10 atoms, 50 k-points): from 10 s (bands at 51 k-points) to 30 s (bands at 320 k-points) on 16 vCPUs (Intel Xeon), summing to 83 s.", "BoltzTraP2, band interpolation and Boltzmann transport (10 atoms, 2 bands, 332 irreducible k-points): 4 s on 4 vCPUs (Intel Xeon).", "Together these used 24 vCPU-minutes."]}}